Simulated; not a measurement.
{"formula": "Bi4Te5Se", "space_group": "C2/m", "property": "Seebeck coefficient against doping and temperature", "of": {"carriers": "electrons"}, "method": {"name": "Boltzmann equation at a constant relaxation time, on r²SCAN's bands with spin–orbit coupling and without rVV10", "program": "The DFT code and BoltzTraP2 26.3.1", "known_error": "In our tests on six undoped semimetals at 300 K, it had the wrong sign in four, and missed the measured coefficients by 9 to 177 μV/K. In later tests with the DFT code on ScAs and WSi₂, whose bands overlap by over 1 eV, it had the right signs, and missed their small coefficients by up to 7 μV/K. Our only test on a doped crystal whose bands overlap by over 0.1 eV in r²SCAN was Cu₃SbSe₄, which is really a semiconductor, and there it missed measured coefficients by up to 340 μV/K. Our checks add no k-points between the lines that a note describes, so a value can occasionally be off by several times what they show, above all where many bands cross near an edge, as in a supercell."}, "notes": ["Each mass is that of one parabolic band with as many electrons and the same conductivity or Seebeck coefficient. Those are of the electrons alone, and count the undoped crystal's own among them.", "The values without an axis are for grains of all orientations side by side. In so low a symmetry the axes are the conductivity's principal ones, which are found anew at each doping and temperature.", "While one sign of carrier conducts, the coefficient depends on how the relaxation time changes with energy, and not on its length. The second set of values has scattering in proportion to the density of states, which in doped crystals missed measurements by more, nearly always falling short, and sometimes had the wrong sign. Among undoped semimetals it had the measured sign in CoSi, NbP, NbAs, TaAs and ScAs, but on r²SCAN's bands not in Fe₂VAl.", "Doping only moves the Fermi level in the static crystal's bands, which is crude at 10²¹ per cm³. Phonon drag and polarons are left out, and whether the crystal can be so doped or so heated isn't calculated."], "caution": "Some of these results are doubtful; see the notes after them.", "values": {"net_doping_per_cm3": [1e+18, 1e+19, 1e+20, 1e+21], "seebeck_coefficient_microvolt_per_K": {"300 K": [-15, -15, -19, -29], "600 K": [-27, -28, -33, -53], "900 K": [-46, -46, -51, -68]}, "seebeck_coefficient_with_scattering_by_density_of_states_microvolt_per_K": {"300 K": [-67, -67, -61, -9], "600 K": [-79, -79, -73, -21], "900 K": [-81, -81, -77, -35]}, "seebeck_coefficient_by_axis_microvolt_per_K": {"best conducting": {"300 K": [-19, -19, -20, -25], "600 K": [-32, -32, -34, -46], "900 K": [-48, -48, -51, -61]}, "second": {"300 K": [-16, -17, -24, -33], "600 K": [-33, -34, -41, -59], "900 K": [-56, -57, -62, -75]}, "third": {"300 K": [50, 49, 36, -36], "600 K": [77, 76, 61, -69], "900 K": [66, 65, 52, -79]}}, "conductivity_over_relaxation_time_1e18_per_ohm_m_s": {"300 K": [28, 28, 30, 68], "600 K": [34, 34, 35, 69], "900 K": [41, 41, 42, 71]}, "conductivity_over_relaxation_time_by_axis_1e18_per_ohm_m_s": {"best conducting": {"300 K": [48, 48, 51, 100], "600 K": [54, 54, 56, 100], "900 K": [63, 63, 65, 100]}, "second": {"300 K": [34, 34, 35, 98], "600 K": [42, 42, 44, 99], "900 K": [53, 54, 56, 100]}, "third": {"300 K": [3.5, 3.4, 3.1, 6.2], "600 K": [4.5, 4.5, 4.2, 6.5], "900 K": [5.9, 5.9, 5.7, 7.4]}}, "undoped_seebeck_coefficient_microvolt_per_K": {"300 K": -15, "600 K": -27, "900 K": -46}, "undoped_seebeck_coefficient_with_scattering_by_density_of_states_microvolt_per_K": {"300 K": -67, "600 K": -79, "900 K": -81}, "undoped_seebeck_coefficient_by_axis_microvolt_per_K": {"best conducting": {"300 K": -19, "600 K": -32, "900 K": -48}, "second": {"300 K": -16, "600 K": -33, "900 K": -56}, "third": {"300 K": 50, "600 K": 77, "900 K": 66}}, "undoped_conductivity_over_relaxation_time_1e18_per_ohm_m_s": {"300 K": 28, "600 K": 34, "900 K": 41}, "undoped_conductivity_over_relaxation_time_by_axis_1e18_per_ohm_m_s": {"best conducting": {"300 K": 48, "600 K": 54, "900 K": 62}, "second": {"300 K": 34, "600 K": 42, "900 K": 53}, "third": {"300 K": 3.5, "600 K": 4.5, "900 K": 5.9}}, "undoped_carriers_of_each_sign_per_cm3": {"300 K": 2.2e+20, "600 K": 3e+20, "900 K": 4.1e+20}, "fermi_level_above_the_conduction_band_bottom_eV": {"300 K": [0.16, 0.16, 0.18, 0.41], "600 K": [0.18, 0.18, 0.2, 0.4], "900 K": [0.21, 0.21, 0.23, 0.39]}, "conductivity_mass_in_electron_masses": {"300 K": [0.32, 0.32, 0.33, 0.41], "600 K": [0.35, 0.35, 0.36, 0.42], "900 K": [0.38, 0.38, 0.38, 0.43]}, "seebeck_mass_in_electron_masses": {"300 K": [0.77, 0.77, 0.76, 0.97], "600 K": [0.78, 0.78, 0.78, 0.95], "900 K": [0.83, 0.83, 0.84, 0.92]}, "highest_power_factor_over_relaxation_time_1e10_W_per_m_K2_s": {"300 K": 5.7, "600 K": 19, "900 K": 33}, "doping_at_that_power_factor_per_cm3": {"300 K": 1e+21, "600 K": 1e+21, "900 K": 1e+21}, "seebeck_coefficient_at_that_power_factor_microvolt_per_K": {"300 K": -29, "600 K": -53, "900 K": -68}, "overlap_of_these_bands_eV": 0.33}, "structure": {"cell": {"a": 19.264, "b": 4.36, "c": 8.583, "beta": 103.84}, "sites": [["Bi", "4i", 0.1726, 0, 0.5785], ["Bi", "4i", 0.484, 0, 0.2442], ["Te", "2a", 0, 0, 0], ["Te", "4i", 0.3309, 0, 0.6853], ["Te", "4i", 0.3305, 0, 0.1561], ["Se", "2c", 0, 0, 0.5]], "relaxed_in": "r²SCAN+rVV10", "starting_structure": "a calculated one from the Alexandria database"}, "ground_state": {"method": "r²SCAN+rVV10", "program": "dft", "energy_above_hull_meV_per_atom": 99, "magnetic_order": "none"}, "notes_on_the_results": {"notes": ["The undoped crystal's own electrons and holes change the coefficient by 10 μV/K or more up to 10²⁰ per cm³ at 300 K, up to 10²⁰ at 600 K and up to 10²¹ at 900 K, and the second set's often at heavier doping and lower temperature too. Those values hang on the overlap, and on giving electrons and holes the same relaxation time. r²SCAN can close a real gap. HSE06 gives these bands no gap.", "The bands have an overlap of 0.33 eV, against a gap or overlap of under 0.05 eV without spin–orbit coupling. A narrow gap or an overlap can change much with the method, and these results with it.", "Within 0.3 eV of their bottom, the conduction bands have minima at Γ (one valley), at the zone-boundary point k = (0.5, 0.5, 0) (2 valleys, 0.03 eV higher) and at the zone-boundary point k = (1, 0, 0) (one valley, 0.04 eV higher). Here k is in the reciprocal axes of the conventional cell. Valleys with a barrier of under 15 meV between them count as one. Where two bands cross, the interpolation can make the crossing look like a valley.", "The sums count the calculated bands' states within 1.2 eV of the band edges, with BoltzTraP2's limit on the Fermi function's argument (fd._FD_XMAX) set to 60. For the second set, our script finds the mean squared velocity at each energy in bins of 0.005 meV, on up to eight randomly shifted k-meshes.", "BoltzTraP2 interpolated the bands from 2,307 k-points that symmetry leaves distinct, and misses further points near the edges by about 1 meV. The crystal's lattice planes lie up to 9.4 Å apart, so each k-point near a band edge was put on a line of 12 across the zone, at right angles to those planes. As a check, the sums were repeated with lines of half as many, and with a Fourier series that is smoother from one line to the next, and on a coarser mesh of the interpolated bands, each time with other random shifts. That changes the given tables of Seebeck coefficients and conductivities by 3% or less, with a coefficient's size taken as at least 86 μV/K and at most 500.", "If the real crystal has a gap, even HSE06 may leave it too narrow or closed, since the structure was relaxed without one, which can move the bonds that set it.", "The undoped values hang on the overlap, and the coefficient above all on the assumption that electrons and holes have the same relaxation time.", "The highest power factor is sought among the dopings of 10¹⁷ to 10²¹ per cm³ that give the coefficient the carriers' own sign, and leave the Fermi level within 0.5 eV of the overlap. At 300, 600 and 900 K it is still rising at one of those limits. At 300, 600 and 900 K its coefficient is under 100 μV/K in size, so the carriers' own conduction of heat would leave a poor thermoelectric.", "The remaining notes are on the crystal's structure and ground state.", "The ground state's bands, in r²SCAN+rVV10, touch or overlap only slightly, and that functional can close a real gap."]}, "run_times": {"this_property": ["r²SCAN single point (10 atoms, 36 k-points): 9 s on 4 vCPUs (AMD EPYC).", "r²SCAN single point (10 atoms, 288 k-points): 14 s on 16 vCPUs (AMD EPYC).", "r²SCAN single point with band energies, 2 runs (10 atoms, 135 k-points): 12 s (bands at 52 k-points) and 19 s (bands at 196 k-points) on 16 vCPUs (AMD EPYC).", "r²SCAN+SOC single point with band energies, 7 runs (10 atoms, 160 k-points): from 43 s (bands at 40 k-points) to 1.8 min (bands at 133 k-points) on 16 vCPUs, summing to 9.1 min.", "r²SCAN+SOC single point with band energies, 6 runs (10 atoms, 160 k-points): from 2.3 min (bands at 249 k-points) to 5.5 min (bands at 250 k-points) on 16 vCPUs (Intel Xeon), summing to 23 min.", "BoltzTraP2, band interpolation and Boltzmann transport, 2 runs (10 atoms, 10 bands, 2,307 irreducible k-points): 1.9 to 2.2 min each on 16 vCPUs (AMD EPYC).", "BoltzTraP2, band interpolation and Boltzmann transport, 2 runs (10 atoms, 10 bands): 91 s (2,307 irreducible k-points) and 2.5 min (1,738 irreducible k-points) on 4 vCPUs (AMD EPYC).", "BoltzTraP2, band interpolation and search for valleys (10 atoms, 10 bands, 816 irreducible k-points): 30 s on 4 vCPUs (AMD EPYC).", "Together these used 10 vCPU-hours."]}}